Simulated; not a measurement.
{"formula": "In4Se3", "space_group": "Pnnm", "property": "dielectric response", "method": {"name": "r²SCAN perturbation theory for the field, and r²SCAN+rVV10 finite displacements for the vibrations, at 0 K", "program": "dft", "known_error": "In our tests against measurements, in r²SCAN, electronic permittivities of main-group and closed-shell compounds were typically 4% too high (65 crystals), and static ones from 20 to 40 were 16% off (20, mostly measured at room temperature)."}, "notes": ["In our tests on crystals that have gaps under 1.5 eV and no Pb or Bi, the electronic permittivity was up to 40% off.", "The indices and the reflectance, at normal incidence, hold well below the gap and above the vibrations, and the polarisability is by Clausius and Mossotti's relation. A single permittivity is a mean over directions, and the single index and the reflectance follow from the mean electronic permittivity. The principal indices are listed lowest first, and the birefringence is their spread.", "Tensors have x along a and y in the plane of a and b, and a Born tensor is that of the atom at its site's listed position, with a row for each direction of the field. An element's sites are numbered in the structure's order.", "The listed frequencies are harmonic, at Γ and transverse, with each degenerate set given once. Stability away from Γ wasn't calculated."], "caution": "Some of these results are doubtful; see the notes after them.", "values": {"static_permittivity": 27.3, "electronic_permittivity": 13.0, "ionic_permittivity": 14.3, "refractive_index": 3.6, "principal_refractive_indices": [3.28, 3.59, 3.906], "birefringence": 0.626, "reflectance_below_the_gap": 0.32, "electronic_polarisability_Å3_per_formula_unit": 37.0, "static_permittivity_tensor": [[25.8, 0, 0], [0, 33.5, 0], [0, 0, 22.5]], "electronic_permittivity_tensor": [[12.9, 0, 0], [0, 15.3, 0], [0, 0, 10.8]], "born_charges_e": [{"site": "In1", "mean": 2.15, "tensor": [[1.88, 0.77, 0], [1.22, 2.06, 0], [0, 0, 2.51]]}, {"site": "In2", "mean": 2.45, "tensor": [[2.67, -0.25, 0], [0.12, 2.74, 0], [0, 0, 1.95]]}, {"site": "In3", "mean": 2.56, "tensor": [[2.61, -0.12, 0], [0.26, 2.32, 0], [0, 0, 2.75]]}, {"site": "In4", "mean": 2.66, "tensor": [[2.96, 0.09, 0], [0.25, 2.37, 0], [0, 0, 2.65]]}, {"site": "Se1", "mean": -3.21, "tensor": [[-3.42, -0.11, 0], [-0.21, -2.91, 0], [0, 0, -3.29]]}, {"site": "Se2", "mean": -3.24, "tensor": [[-3.22, -0.91, 0], [-0.25, -3.27, 0], [0, 0, -3.22]]}, {"site": "Se3", "mean": -3.38, "tensor": [[-3.48, -0.1, 0], [0.21, -3.31, 0], [0, 0, -3.35]]}], "infrared_active_frequencies_cm-1": [31, 37, 39, 42, 43, 46, 51, 53, 61, 66, 71, 76, 91, 101, 103, 111, 112, 126, 131, 138, 142, 149, 156, 156, 161, 171, 176, 185, 193, 204, 219, 221], "permittivity_that_each_adds": [0.01, 2.81, 0.25, 0.4, 1.53, 0.0, 0.05, 0.0, 0.05, 0.03, 0.37, 0.52, 0.65, 0.1, 2.29, 0.07, 0.2, 1.24, 0.55, 0.01, 0.38, 0.38, 0.76, 0.38, 0.27, 0.24, 0.39, 0.23, 0.06, 0.0, 0.05, 0.03], "other_optical_frequencies_cm-1": [27, 28, 31, 31, 35, 39, 39, 40, 42, 43, 44, 44, 48, 50, 52, 52, 54, 54, 57, 63, 64, 70, 81, 93, 103, 109, 117, 117, 125, 125, 126, 130, 139, 151, 151, 156, 158, 159, 166, 175, 176, 176, 176, 177, 183, 184, 197, 220, 220], "highest_polar_longitudinal_frequency_cm-1": 223}, "structure": {"cell": {"a": 12.369, "b": 15.302, "c": 4.099}, "sites": [["In", "4g", 0.0251, 0.1865, 0], ["In", "4g", 0.1048, 0.4253, 0], ["In", "4g", 0.1434, 0.0327, 0], ["In", "4g", 0.1607, 0.7099, 0], ["Se", "4g", 0.3432, 0.4241, 0], ["Se", "4g", 0.3484, 0.0957, 0], ["Se", "4g", 0.3609, 0.7704, 0]], "relaxed_in": "r²SCAN+rVV10", "starting_structure": "a calculated one from the Materials Project"}, "ground_state": {"method": "r²SCAN+rVV10", "program": "dft", "energy_above_hull_meV_per_atom": 9, "magnetic_order": "none"}, "notes_on_the_results": {"notes": ["The least direct gap is only 0.43 eV in r²SCAN, whose gaps are usually too narrow, so the electronic permittivity and the figures that follow from it may be too large. In our tests r²SCAN's ε∞ was 7% above measurement in GaAs, but 29% in Cu₂O, whose band edge has d states.", "Of the 14.3 that the ions add to the mean permittivity, 2.81 comes from the vibration at 37 cm⁻¹ (kinetic energy 90% In), 2.29 from that at 103 cm⁻¹ (69% Se and 31% In) and 1.53 from that at 43 cm⁻¹ (91% In). The polar vibrations' mean frequency, weighted by what each adds and taken over inverse squares, is 60 cm⁻¹.", "The lowest optical vibration's kinetic energy is 71% In and 29% Se, and the highest one's 85% In and 15% Se.", "The structure's symmetry forbids piezoelectricity.", "The remaining notes are on the crystal's structure and ground state.", "In r²SCAN+rVV10, a gap as narrow as this crystal's is often half the real one, or less."]}, "run_times": {"this_property": ["r²SCAN+rVV10 finite-difference Γ-point phonons with their ground state (28 atoms, 60 k-points): 14 min on 16 vCPUs (AMD EPYC).", "r²SCAN DFPT permittivity and Born charges with their ground state (28 atoms, 60 k-points, further k-points of its own for the field's response): 8.3 min on 16 vCPUs (Intel Xeon).", "Together these used 6.0 vCPU-hours."]}}